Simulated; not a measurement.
{"formula": "MgZrIn6", "space_group": "P4/mmm", "property": "Bader charges", "method": {"name": "r²SCAN, with Bader's analysis of the density", "program": "our DFT code", "known_error": "In our tests on over 100 crystals, our DFT code's and VASP's mean charges of an element differed by 0.01 e in the median, and by about 0.3 e at most, in perchlorates, where our DFT code's match a calculation with all the electrons."}, "notes": ["Sites are numbered by element in the order of the structure's list, and are given only where an element's atoms differ by 0.05 e or more.", "A Bader charge is not an oxidation state: in a salt it's usually smaller, and in an alloy it also counts how the atoms share the space.", "Our own script averages the atoms' charges, and gives any maximum of the density on a bond between two like atoms of a non-metal or metalloid to those atoms.", "Electrons between the atoms, as in an electride, count as an atom's unless the density has a maximum there."], "structure": {"cell": {"a": 6.469, "c": 4.395}, "sites": [["Mg", "1a", 0, 0, 0], ["Zr", "1c", 0.5, 0.5, 0], ["In", "2f", 0, 0.5, 0], ["In", "4k", 0.2486, 0.2486, 0.5]], "relaxed_in": "r²SCAN", "starting_structure": "a calculated one from the Alexandria database"}, "values": {"mean_charges_e": {"Mg": 1.48, "Zr": 1.15, "In": -0.44}, "charges_of_unlike_sites_e": {"In1": -0.35, "In2": -0.48}, "mean_basin_volumes_Å3": {"Mg": 7.8, "Zr": 18.3, "In": 26.3}}, "ground_state": {"method": "r²SCAN", "program": "our DFT code", "energy_above_hull_meV_per_atom": 59, "magnetic_order": "none"}, "run_times": {"this_property": ["Our DFT code, r²SCAN single point with Bader charges (8 atoms, 504 k-points): 16 s on 4 vCPUs (AMD EPYC)."]}}